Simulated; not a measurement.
{"property": "migration barrier of a dopant or an impurity", "host": "SnO2", "host_structure": "rutile", "guest": "Br", "defect": "interstitial Br", "charge": 1, "unpaired_electrons": 0, "choice_of_charge": "A rough first look in r²SCAN tried the charges +1 and −1. This one was taken as the lowest of those over part of the gap. It needn't be the stable one at a given Fermi level.", "definition": "The highest point of the lowest path that was found on which the guest can travel without end in at least one direction, counted from the defect's lowest form (a form is a relaxed local minimum), at a fixed charge and spin. As for diffusion in equilibrium, the path needn't pass through that form, though a guest that starts there has to get out of it first. The guest may take a host atom's site while that atom stays beside it (within 3.3 Å for the lowest form, unless the path has a lower one, and about 4.7 Å on the way, or 0.3 Å more in the larger cell). It leaves out the energy to form the defect, and any trapping at others.", "method": "Plane-wave PAW DFT in our DFT code, on the host's r²SCAN lattice, with the supercell fixed and all atoms free. Forms were relaxed from many starts and joined by climbing-image elastic bands, in r²SCAN at 420 eV, in 72 sites with one mean-value k-point. The search then went on from its low forms and hops in 270 sites with one mean-value k-point. In all it took 111 relaxations and 81 bands in r²SCAN. r²SCAN's barrier is from single points on the deciding structures, at 520 eV with 2×2×2 k-points. HSE06's adds to each of those the change from r²SCAN to HSE06 in the 72-site cell, where both relaxed the forms and the bands. HSE06 had no search of its own. The barrier has no spin polarisation. Single points at 420 eV, with the searches' k-points, then tested the lowest form and the highest saddle against r²SCAN's triplet and, if that lay under 2.5 eV above, against a start with opposite spins. Warnings about magnetism can come from those. A charged cell has a uniform background, and no correction, which would nearly cancel in a barrier. There is no zero-point, thermal, spin–orbit or added dispersion term.", "known_errors": "Against measured barriers of interstitials, r²SCAN missed 13 in covalent semiconductors, mostly silicon, by 0.11 eV on average (at worst 0.75 too low); 5 of H, Li and He in TiO₂, SnO₂ and In₂O₃ by 0.42 eV on average (at worst 1.15 too low); and 10 loosely measured ones, most in nitrides, by 0.43 eV on average (at worst 1.15 too low). HSE06 did about as well. None was of a halogen or in HfO₂, ZrO₂ or Al₂O₃, and a measured barrier can include trapping or be along a harder direction. The search can miss a lower form or path. A second one, with other random starts and twice the effort, moved 3 of 97 barriers by over 0.1 eV. VASP, on the same structures, came within 0.02 eV of 18 r²SCAN barriers of closed-shell defects in hosts with a gap, on average, and 0.11 at worst.", "migration_barrier_eV": {"r2SCAN": 0.42, "HSE06": 0.57}, "r2SCAN_barrier_is_for_travel": "along [0 0 1]", "directions": {"about": "These are r²SCAN's as relaxed, and those by extent count from form A. Directions and planes are in the conventional cell, and stand for their equivalents, which together may span more dimensions than one path does. All but the lowest had a lighter search, and so are upper bounds.", "r2SCAN_barriers_by_extent_of_travel_eV": {"along [0 0 1]": 0.42, "in all three dimensions": 0.75}, "if_it_never_rests_on_a_host_site": {"r2SCAN_barrier_eV": 0.4, "from_a_form_whose_r2SCAN_energy_is_eV": 0.02, "which_is": "Br between the sites. Nearest to the guest are 2 O at 1.94 to 1.95 Å."}}, "path": {"about": "Structures and energies here are r²SCAN's as relaxed, before the final single points, and energies count from form A. A letter stands for all of a form's copies by symmetry, and a hop may be taken either way. Up to five of the lowest forms are listed, with those on the path. Other atoms than those named may lie well off their sites.", "forms": {"A": {"r2SCAN_energy_eV": 0.0, "is": "Br 0.5 Å from a site of O, with a displaced O atom 3.0 Å from it. Nearest to the guest are 3 Sn at 2.46 to 2.52 Å and 8 O at 2.72 to 3.05 Å."}, "B": {"r2SCAN_energy_eV": 0.02, "is": "Br between the sites. Nearest to the guest are 2 O at 1.94 to 1.95 Å."}, "C": {"r2SCAN_energy_eV": 0.02, "is": "Br between the sites. Nearest to the guest are 2 O at 1.92 to 2.07 Å."}, "D": {"r2SCAN_energy_eV": 0.13, "is": "Br between the sites. Nearest to the guest are 2 O at 1.92 to 2.00 Å and 1 Sn at 2.40 Å."}, "E": {"r2SCAN_energy_eV": 0.13, "is": "Br on a site of O, with a displaced O atom 2.9 Å from it. Nearest to the guest are 3 Sn at 2.45 to 2.53 Å and 7 O at 2.85 to 3.03 Å."}}, "hops": [{"hop": 1, "between": ["B", "C"], "largest_moves": "Br by 1.1 Å and Sn by 1.0 Å", "r2SCAN_energies_along_it_eV": [0.02, 0.13, 0.42, 0.16, 0.02], "is_the_highest": true}, {"hop": 2, "between": ["B", "C"], "largest_moves": "Br by 1.3 Å", "r2SCAN_energies_along_it_eV": [0.02, 0.13, 0.22, 0.33, 0.15, 0.02]}], "a_sequence_of_hops_that_repeats": [1, 2], "at_the_highest_saddle": "Nearest to the guest are 1 O at 1.84 Å.", "r2SCAN_top_of_the_lowest_path_found_that_passes_through_A_as_relaxed_eV": 1.17}, "r2SCAN_as_relaxed_by_sites_in_the_supercell_eV": {"72": 0.49, "270": 0.42, "72, for the larger cell's form and saddle": 0.38}, "structures": {"about": "The cells are the host's r²SCAN ones. The atoms are those within 4.5 Å of the guest, in Å from it, as r²SCAN relaxed them. The saddle needn't lie beside the lowest form.", "space_group": "P4_2/mnm (136)", "conventional_cell_ang": [[4.76, 0.0, 0.0], [0.0, 4.76, 0.0], [0.0, 0.0, 3.2]], "supercell_ang": [[14.28, 0.0, 0.0], [0.0, 14.28, 0.0], [0.0, 0.0, 16.002]], "lowest_form": ["Br 0.00 0.00 0.00", "Sn 1.17 2.16 0.16", "Sn -1.54 -0.95 -1.74", "Sn -1.52 -0.93 1.78", "O 1.86 0.37 -1.95", "O 2.07 0.87 1.67", "O 0.03 -2.32 -1.62", "O 0.02 -2.32 1.66", "O -2.31 -1.71 0.02", "O 2.48 -1.68 0.02", "O 0.15 2.59 -1.58", "O 2.52 1.33 -1.08", "O 0.08 2.62 1.75", "O -0.50 0.15 -3.20", "O -0.43 0.11 3.23", "O -2.81 0.65 -1.58", "O -2.80 0.66 1.64", "Sn 1.02 -3.18 0.02", "O -2.23 3.04 0.04", "Sn 0.96 1.67 -3.25", "Sn 1.07 1.61 3.27", "Sn 3.43 -0.72 1.62", "Sn 3.52 -0.87 -1.58", "Sn -3.73 1.60 0.03", "O 2.56 3.47 0.11", "O 2.46 -1.65 3.20", "O -2.35 -1.76 -3.33", "O -2.34 -1.74 3.37", "O 2.56 -1.79 -3.19", "O 4.48 0.03 0.03"], "highest_saddle": ["Br 0.00 0.00 0.00", "O 1.71 0.45 -0.53", "O -1.65 1.05 1.26", "Sn -0.53 2.28 -0.54", "O -1.92 -1.56 -0.39", "O 0.75 -2.20 1.18", "Sn 2.30 -0.73 1.24", "O -1.45 1.08 -2.09", "O 0.61 -2.04 -2.00", "O 1.14 0.31 2.71", "O 0.50 2.76 1.14", "Sn -0.35 -3.04 -0.43", "Sn 2.21 -0.70 -2.13", "Sn -2.90 -0.58 1.21", "Sn -0.41 1.77 2.74", "O 3.02 -1.63 -0.45", "Sn -2.78 -0.55 -2.04", "O 0.58 2.77 -2.11", "O -1.80 -1.48 2.73", "O -3.73 0.34 -0.45", "O 1.11 0.32 -3.60", "O 3.60 0.82 1.19", "O -2.00 3.46 -0.45", "Sn -0.34 -2.96 2.77", "Sn -0.39 1.79 -3.67", "O 3.61 0.81 -2.08", "O -1.28 -3.89 1.18", "O -1.79 -1.45 -3.60", "O 2.94 3.23 -0.45", "O 3.03 -1.56 2.88"]}, "warnings_in_any_run_including_those_set_aside": {"cutoff_below_recommended": "The cutoff of 420 eV is below the recommended 500 eV.", "neb_end_point": "The first end point is at least 0.071 eV higher than another geometry on the same side of the energy maximum, so the barrier from this end point is underestimated.", "lost_moment": "An atom or the cell lost its initial magnetic moment."}, "run_times": ["a first look at one charge, with several r²SCAN relaxations side by side, in our DFT code (73 atoms): 125 s on 16 vCPUs (AMD EPYC).", "a stretch of the search, which is many r²SCAN relaxations and elastic bands, in our DFT code, 3 runs (73 to 271 atoms): 3,286 to 8,196 s each on 16 vCPUs (AMD EPYC).", "r²SCAN single point, in our DFT code, 2 runs (73 atoms): 16 to 17 s each on 16 vCPUs (AMD EPYC).", "r²SCAN single point, at the higher cutoff and on the finer mesh, in our DFT code, 5 runs (271 atoms): 324 to 378 s each on 16 vCPUs (AMD EPYC).", "relaxations in r²SCAN and then in HSE06, in our DFT code, 3 runs (73 atoms): 69 to 83 s each on 16 vCPUs (AMD EPYC).", "elastic bands in r²SCAN and then in HSE06, with their ends' relaxations, in our DFT code, 2 runs (73 atoms): 295 to 340 s each on 16 vCPUs (AMD EPYC).", "HSE06 single point, in our DFT code (73 atoms): 41 s on 16 vCPUs (AMD EPYC).", "r²SCAN single points that test a closed shell against spin-polarised states, in our DFT code (271 atoms): 760 s on 16 vCPUs (AMD EPYC).", "r²SCAN and HSE06 single points that test a closed shell against spin-polarised states, in our DFT code, 2 runs (73 atoms): 145 to 148 s each on 16 vCPUs (AMD EPYC)."]}